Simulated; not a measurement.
{"material": "amorphous SiO₂/largely crystalline HfO₂ with an oxide layer of Ti", "family": "dipole layers between amorphous silica and largely crystalline hafnia", "design": {"dopant": "Ti", "codopant": null, "share": 50}, "added_cations_1e14_per_cm2": {"Ti": 7.26}, "method": "Learned potentials made this structure. NEP89 quenched the two films, and PET-MAD relaxed them, and then, with every mass set to 25 u, melted the middle of the stack at 5000 K, held it at 3200 K for 4.5 ps, cooled it to 1400 K in 9 ps and then to 100 K, and relaxed it. r²SCAN at 500 eV (PAW, Γ point, dipole correction) then relaxed it for up to 12 steps, towards 0.12 eV/Å. Atoms tagged 0 stayed where the potentials put them, and those tagged 2 moved as one body. The undoped stacks' and crystalline oxides' values were calculated beforehand in the DFT code, with the same PAW files. A threshold shift is the vacuum step of a blank, which is the same stack with a layer of HfO₂, less this stack's.", "check_against_measurements": "This method missed its check: for six elements, differences between mean shifts were 0.32 V off, where 0.25 was allowed and predicting no change gives 0.44. That supports a large change's direction, and not its size. The other quantities are unchecked. Measured with Ti alone, in other stacks: about +0.25 V for 1 nm of its oxide (Maeng et al., Applied Physics Letters 96, 082905, 2010).", "limits": "There is no silicon channel, gate metal or fixed charge, and the layer was put at the interface by hand. The potentials have no explicit long-range electrostatics. PET-MAD's energies favour large dipoles more than r²SCAN's do, so it probably exaggerates differences between layers. The slab's free faces can set its gap. The melt's height is fixed by an assumed volume for each oxide, which the added thickness mostly repeats.", "note": "This is one small glass. Its step scatters from glass to glass by 0.6 to 1.2 V, depending on the layer, so only the mean of many is a prediction. A state's shares are as the DFT code divides it among the atoms, and another division would give other shares.", "zero_of_the_shifts": "The blank only adds HfO₂ to HfO₂, which should shift nothing, yet its vacuum step lies 0.26 ± 0.05 V from that of the stack with no layer, for an unknown cause. So the zero of these shifts is unsure by about that much, and those from the blank were mostly more negative than the measured ones. This layer's mean shift is negative from the blank and positive from the stack with no layer, so the calculation doesn't show which way it moves a threshold.", "threshold_shift_of_all_cells_V": {"mean": -0.029, "standard_error": 0.062, "cells": 127, "mean_from_the_stack_with_no_layer": 0.234}, "r2SCAN": {"vacuum_step_hafnia_less_silica_eV": -0.321, "slab_gap_eV": 2.166, "highest_filled_state_shares": {"O": 0.96, "Si": 0.0, "Hf": 0.04, "Ti": 0.0}, "lowest_empty_state_shares": {"O": 0.21, "Si": 0.01, "Hf": 0.03, "Ti": 0.75}, "threshold_shift_V": -0.595, "largest_force_left_eV_per_angstrom": 0.119, "dopants": {"Ti": {"effective_coordination_number": 4.53, "oxygen_bond_angstrom": 1.876, "share_of_its_oxygens_on_Si": 0.38, "share_of_its_oxygens_on_Hf": 0.75}}, "Si_O_Si_bridges": 41, "oxygens_on_one_Si": 15, "O_O_bonds": 0}, "structure_from_the_learned_potentials": {"cell_angstrom": [10.5, 10.5, 29.0], "elements": "O O O O O O O O O O Si O O Si O Si O Si Si Si O O Si O Si Si O O O O O O O O O Si Si Si Si O O O O Si Si Si Si O O O O O O Si O Si Si Si O Si Si O O O Si O O O O O O O O O Hf O O Hf O O O O Hf Hf O Hf Hf O O O O O O O Hf Hf Hf O O O Hf O O O O Hf O O O O O Hf Hf O O O O Hf O O O Hf Hf O O Hf Hf O O O Hf O Hf O O Hf Hf O Hf O Hf O O O Ti O Ti O O O O Ti O O Ti O O Ti Ti O O O O O Ti Ti O O", "tags": "111111010110011001101100110001111110100000001100101011010100010101000000212212122222111121121111122112211112221212222211212122112222211111212211111111111111111111111111", "positions_angstrom": [[1.136, 4.845, 10.907], [9.439, 2.032, 16.274], [7.813, 7.731, 9.996], [1.111, 10.073, 10.684], [9.524, 6.276, 11.134], [1.771, 2.648, 18.823], [4.453, 9.65, 6.82], [9.682, 1.174, 13.316], [8.537, 1.467, 6.371], [8.012, 4.634, 14.199], [4.747, 5.145, 12.095], [7.376, 3.233, 5.058], [0.946, 4.693, 7.06], [2.757, 3.038, 12.761], [6.28, 10.299, 10.485], [6.876, 3.673, 8.981], [5.668, 2.308, 6.583], [2.803, 0.266, 14.019], [1.258, 3.273, 10.521], [7.638, 4.477, 6.099], [6.857, 2.251, 14.655], [6.944, 2.138, 9.492], [7.037, 1.801, 5.843], [3.736, 7.984, 8.878], [4.82, 3.882, 20.198], [10.28, 10.239, 9.678], [4.227, 7.091, 6.472], [0.634, 2.072, 6.651], [2.06, 8.692, 6.953], [3.591, 0.095, 15.409], [3.494, 4.476, 12.906], [4.296, 5.684, 10.596], [5.374, 7.934, 10.724], [10.46, 2.417, 10.987], [5.632, 5.746, 15.816], [10.15, 5.696, 7.083], [6.748, 8.743, 10.865], [1.544, 3.213, 7.389], [5.978, 0.838, 9.23], [6.539, 0.26, 5.466], [0.088, 8.867, 8.785], [5.784, 6.479, 8.448], [7.687, 3.846, 7.597], [4.573, 2.698, 7.709], [1.421, 9.004, 11.892], [4.755, 6.943, 9.644], [0.469, 8.68, 7.203], [9.09, 5.178, 5.958], [2.413, 6.324, 15.371], [5.279, 3.87, 8.623], [2.641, 9.635, 12.827], [10.352, 9.984, 6.428], [2.612, 2.692, 11.19], [9.321, 1.541, 11.713], [9.738, 0.863, 8.558], [0.538, 6.14, 11.696], [5.798, 6.813, 6.841], [8.535, 6.201, 9.854], [4.536, 1.378, 8.665], [9.944, 0.983, 6.957], [3.575, 8.362, 7.29], [5.82, 3.944, 12.148], [6.461, 5.6, 6.012], [1.273, 3.227, 13.342], [6.073, 9.755, 6.682], [8.046, 2.45, 11.955], [9.519, 5.755, 8.577], [6.605, 8.215, 6.53], [3.15, 3.108, 7.048], [6.627, 10.364, 8.098], [1.504, 2.949, 8.977], [10.481, 7.232, 6.686], [4.6, 1.248, 22.125], [1.779, 2.426, 16.306], [1.098, 7.97, 23.514], [1.095, 9.223, 21.931], [1.228, 0.396, 14.588], [6.347, 5.385, 22.414], [3.313, 4.867, 20.171], [1.1, 6.498, 22.127], [6.346, 4.01, 23.884], [8.094, 9.225, 21.932], [9.847, 5.387, 22.414], [4.6, 2.718, 23.516], [3.815, 7.539, 19.548], [0.923, 1.142, 19.851], [0.382, 2.373, 14.856], [9.362, 5.445, 20.092], [8.097, 6.501, 22.124], [7.037, 8.727, 12.476], [5.939, 5.161, 19.948], [1.101, 3.972, 21.934], [9.795, 2.625, 19.398], [5.812, 8.305, 17.329], [7.401, 1.356, 16.362], [0.192, 3.399, 17.642], [9.844, 6.474, 18.397], [2.849, 1.57, 23.942], [2.847, 4.011, 23.893], [3.924, 5.848, 17.685], [7.554, 5.564, 15.943], [9.843, 1.572, 23.942], [2.849, 6.822, 23.942], [6.256, 2.861, 20.336], [1.035, 5.165, 18.109], [5.706, 6.98, 18.906], [9.885, 6.723, 16.227], [6.347, 9.262, 23.89], [8.098, 1.253, 22.116], [4.598, 6.5, 22.123], [2.584, 0.097, 20.332], [9.845, 0.136, 22.415], [8.083, 9.533, 19.796], [6.346, 6.819, 23.941], [9.847, 6.821, 23.94], [4.604, 9.224, 21.929], [4.595, 3.973, 21.933], [2.847, 0.136, 22.414], [9.203, 9.629, 15.553], [1.285, 7.483, 18.908], [1.097, 1.248, 22.131], [2.658, 9.072, 18.858], [4.599, 7.969, 23.514], [9.812, 0.046, 20.299], [2.848, 9.262, 23.883], [8.098, 2.72, 23.51], [3.088, 1.607, 17.628], [6.47, 0.252, 20.23], [8.098, 3.977, 21.928], [6.352, 1.568, 23.939], [8.097, 7.97, 23.515], [9.846, 4.013, 23.886], [6.35, 0.133, 22.414], [3.313, 8.416, 16.959], [5.342, 1.394, 16.971], [8.179, 3.761, 19.651], [7.866, 8.62, 16.789], [8.901, 4.528, 17.717], [1.098, 2.721, 23.518], [7.626, 10.393, 17.946], [2.848, 5.383, 22.419], [9.842, 9.263, 23.887], [0.125, 8.88, 12.908], [4.796, 8.263, 14.847], [2.615, 6.028, 18.897], [4.315, 2.714, 19.05], [10.108, 10.039, 14.14], [9.181, 0.13, 10.871], [1.518, 7.453, 11.383], [7.55, 7.398, 15.038], [9.179, 8.423, 18.445], [4.911, 9.804, 16.495], [7.494, 4.898, 9.931], [5.407, 6.366, 12.945], [0.639, 5.942, 15.109], [1.544, 0.221, 18.089], [3.359, 1.686, 13.45], [7.152, 3.351, 13.268], [6.188, 7.731, 13.803], [0.411, 6.028, 13.312], [7.272, 2.508, 18.138], [0.184, 4.259, 15.616], [6.836, 7.987, 20.013], [4.2, 10.395, 18.279], [3.992, 6.911, 16.045], [5.917, 1.503, 18.982], [6.617, 10.034, 15.673], [7.6, 6.637, 17.719]]}, "structure_after_r2SCAN": {"cell_angstrom": [10.5, 10.5, 29.0], "elements": "O O O O O O O O O O Si O O Si O Si O Si Si Si O O Si O Si Si O O O O O O O O O Si Si Si Si O O O O Si Si Si Si O O O O O O Si O Si Si Si O Si Si O O O Si O O O O O O O O O Hf O O Hf O O O O Hf Hf O Hf Hf O O O O O O O Hf Hf Hf O O O Hf O O O O Hf O O O O O Hf Hf O O O O Hf O O O Hf Hf O O Hf Hf O O O Hf O Hf O O Hf Hf O Hf O Hf O O O Ti O Ti O O O O Ti O O Ti O O Ti Ti O O O O O Ti Ti O O", "tags": "111111010110011001101100110001111110100000001100101011010100010101000000212212122222111121121111122112211112221212222211212122112222211111212211111111111111111111111111", "positions_angstrom": [[1.114, 4.82, 10.855], [9.429, 1.858, 16.106], [7.816, 7.742, 9.934], [1.149, 10.077, 10.637], [9.524, 6.306, 11.101], [1.744, 2.393, 18.617], [4.453, 9.65, 6.82], [9.626, 1.114, 13.233], [8.537, 1.467, 6.371], [8.023, 4.446, 14.033], [4.807, 5.058, 12.012], [7.376, 3.233, 5.058], [0.946, 4.693, 7.06], [2.835, 3.007, 12.727], [6.276, 10.302, 10.48], [6.876, 3.673, 8.981], [5.668, 2.308, 6.583], [2.798, 0.191, 13.917], [1.295, 3.247, 10.524], [7.638, 4.477, 6.099], [6.85, 2.044, 14.476], [6.955, 2.129, 9.45], [7.037, 1.801, 5.843], [3.736, 7.984, 8.878], [4.79, 3.626, 19.983], [10.302, 10.235, 9.656], [4.227, 7.091, 6.472], [0.634, 2.072, 6.651], [2.06, 8.692, 6.953], [3.518, -0.031, 15.335], [3.586, 4.437, 12.916], [4.283, 5.679, 10.573], [5.392, 7.932, 10.718], [10.541, 2.322, 10.981], [5.648, 5.534, 15.672], [10.15, 5.696, 7.083], [6.77, 8.745, 10.828], [1.544, 3.213, 7.389], [5.978, 0.838, 9.23], [6.539, 0.26, 5.466], [0.088, 8.867, 8.785], [5.784, 6.479, 8.448], [7.687, 3.846, 7.597], [4.573, 2.698, 7.709], [1.468, 8.959, 11.795], [4.754, 6.944, 9.642], [0.469, 8.68, 7.203], [9.09, 5.178, 5.958], [2.383, 6.131, 15.254], [5.279, 3.87, 8.623], [2.701, 9.551, 12.725], [10.352, 9.984, 6.428], [2.695, 2.724, 11.142], [9.332, 1.494, 11.636], [9.738, 0.863, 8.558], [0.545, 6.133, 11.623], [5.798, 6.813, 6.841], [8.528, 6.209, 9.835], [4.536, 1.378, 8.665], [9.944, 0.983, 6.957], [3.575, 8.362, 7.29], [5.788, 3.783, 11.952], [6.461, 5.6, 6.012], [1.335, 3.206, 13.256], [6.073, 9.755, 6.682], [8.069, 2.424, 11.796], [9.519, 5.755, 8.577], [6.605, 8.215, 6.53], [3.15, 3.108, 7.048], [6.627, 10.364, 8.098], [1.504, 2.949, 8.977], [10.481, 7.232, 6.686], [4.563, 0.98, 21.909], [1.734, 2.271, 16.117], [1.061, 7.701, 23.298], [1.058, 8.955, 21.715], [1.202, 0.32, 14.387], [6.31, 5.116, 22.198], [3.299, 4.612, 19.947], [1.063, 6.229, 21.911], [6.309, 3.742, 23.668], [8.057, 8.957, 21.716], [9.811, 5.118, 22.198], [4.563, 2.449, 23.3], [3.804, 7.301, 19.337], [0.89, 0.905, 19.656], [0.34, 2.298, 14.678], [9.356, 5.193, 19.921], [8.06, 6.232, 21.908], [7.118, 8.722, 12.42], [5.918, 4.901, 19.726], [1.064, 3.704, 21.718], [9.767, 2.398, 19.22], [5.825, 8.111, 17.146], [7.416, 1.126, 16.175], [0.161, 3.183, 17.484], [9.844, 6.252, 18.266], [2.813, 1.302, 23.726], [2.81, 3.743, 23.677], [3.915, 5.635, 17.486], [7.558, 5.341, 15.793], [9.806, 1.303, 23.726], [2.813, 6.553, 23.726], [6.208, 2.595, 20.134], [1.024, 4.95, 17.92], [5.711, 6.739, 18.698], [9.845, 6.581, 16.117], [6.31, 8.993, 23.674], [8.061, 0.985, 21.9], [4.561, 6.232, 21.907], [2.56, -0.143, 20.118], [9.808, -0.133, 22.199], [8.051, 9.301, 19.608], [6.31, 6.551, 23.725], [9.811, 6.553, 23.724], [4.567, 8.956, 21.713], [4.558, 3.704, 21.717], [2.81, -0.133, 22.198], [9.234, 9.47, 15.427], [1.272, 7.264, 18.725], [1.06, 0.98, 21.915], [2.656, 8.844, 18.682], [4.562, 7.701, 23.298], [9.78, -0.187, 20.085], [2.811, 8.994, 23.667], [8.061, 2.451, 23.294], [3.037, 1.358, 17.391], [6.43, 0.009, 20.008], [8.061, 3.709, 21.712], [6.315, 1.3, 23.723], [8.06, 7.702, 23.299], [9.809, 3.745, 23.67], [6.313, -0.136, 22.198], [3.324, 8.193, 16.774], [5.38, 1.13, 16.76], [8.136, 3.514, 19.466], [7.898, 8.395, 16.621], [8.871, 4.321, 17.558], [1.061, 2.453, 23.303], [7.634, 10.16, 17.74], [2.812, 5.115, 22.203], [9.806, 8.994, 23.671], [0.157, 8.808, 12.786], [4.783, 8.089, 14.681], [2.603, 5.803, 18.699], [4.294, 2.483, 18.807], [10.078, 9.949, 14.002], [9.186, 0.066, 10.832], [1.556, 7.414, 11.272], [7.569, 7.188, 14.886], [9.159, 8.187, 18.297], [4.937, 9.589, 16.312], [7.491, 4.906, 9.921], [5.594, 6.23, 12.816], [0.601, 5.805, 15.016], [1.532, -0.021, 17.875], [3.39, 1.613, 13.38], [7.108, 3.204, 13.135], [6.247, 7.66, 13.687], [0.43, 5.994, 13.227], [7.258, 2.27, 17.94], [0.098, 4.128, 15.48], [6.802, 7.75, 19.814], [4.196, 10.182, 18.082], [3.986, 6.7, 15.866], [5.877, 1.251, 18.765], [6.637, 9.8, 15.442], [7.575, 6.419, 17.554]]}, "run_times": ["melt and quench of 2 cells with the learned potential PET-MAD, 64 runs (168 atoms): 2,288 to 5,323 s each on 4 vCPUs (AMD EPYC, Intel Xeon).", "r²SCAN relaxation, 128 runs (168 atoms): 71 to 881 s each on 16 vCPUs (AMD EPYC, Intel Xeon).", "HSE06 single point, 4 runs (168 atoms): 429 to 846 s each on 16 vCPUs (AMD EPYC, Intel Xeon)."]}